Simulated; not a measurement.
{"formula": "BaBiF5", "space_group": "C2/c", "property": "band gap", "method": {"name": "HSE06, without phonons or spin–orbit coupling, but for the values that name the coupling", "program": "dft", "known_error": "In our tests on 56 compounds of Tl, Pb or Bi, HSE06 without spin–orbit coupling missed the measured gap by 0.5 eV on average, and was usually too wide."}, "notes": ["HSE06's band edges were sought on its k-mesh, at points where the ground state's bands lie at or near their edges, and where its own levels pointed to a narrower gap. So a place that symmetry doesn't fix is usually taken from those bands, and is only rough.", "The change that spin–orbit coupling makes to the gap is from HSE06 made self-consistent with it.", "In our tests on 16 gaps under 4 eV, HSE06 with the coupling was 0.2 eV narrower than measured on average, and it can be 1 eV narrower in an ionic crystal.", "Coordinates of k are in the reciprocal axes of the conventional cell."], "structure": {"cell": {"a": 4.505, "b": 16.508, "c": 5.976, "beta": 92.45}, "sites": [["Ba", "4e", 0, 0.1748, 0.25], ["Bi", "4e", 0, 0.4244, 0.25], ["F", "4e", 0, 0.8761, 0.25], ["F", "8f", 0.0095, 0.3124, 0.003], ["F", "8f", 0.2328, 0.4633, 0.5986]], "relaxed_in": "r²SCAN", "starting_structure": "a calculated one, made by putting other elements into a structure from the Materials Project or the Crystallography Open Database and relaxing it with the learned potential PET-OMat"}, "values": {"band_gap_eV": 5.87, "gap_type": "direct", "valence_top_at": "near k = (0.49, 0, −0.01)", "conduction_bottom_at": "near k = (0.49, 0, −0.01)", "least_direct_gap_eV": 5.87, "band_gap_with_spin_orbit_eV": 5.02, "least_direct_gap_with_spin_orbit_eV": 5.02}, "ground_state": {"method": "r²SCAN", "program": "dft", "energy_above_hull_meV_per_atom": 11, "band_gap_eV": 5.05, "band_gap_with_spin_orbit_eV": 4.2, "magnetic_order": "none"}, "notes_on_the_results": {"notes": ["The valence bands are as high at the zone-boundary point k = (0.5, 0.5, 0), to within 0.01 eV."]}, "run_times": {"this_property": ["HSE06 single point with band energies, 2 runs (14 atoms, 36 k-points, bands at 3 k-points): 24 to 25 s each on 16 vCPUs (AMD EPYC).", "HSE06+SOC single point with band energies (14 atoms, 36 k-points, bands at 3 k-points): 1.9 min on 16 vCPUs (AMD EPYC).", "Together these used 44 vCPU-minutes."]}}